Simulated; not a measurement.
{"formula": "Fe2Ga", "space_group": "Pnma", "property": "Bader charges", "method": {"name": "r²SCAN, with Bader's analysis of the density", "program": "our DFT code", "known_error": "In our tests on over 100 crystals, our DFT code's and VASP's mean charges of an element differed by 0.01 e in the median, and by about 0.3 e at most, in perchlorates, where our DFT code's match a calculation with all the electrons."}, "notes": ["A Bader charge is not an oxidation state: in a salt it's usually smaller, and in an alloy it also counts how the atoms share the space.", "Our own script averages the atoms' charges, and gives any maximum of the density on a bond between two like atoms of a non-metal or metalloid to those atoms.", "Electrons between the atoms, as in an electride, count as an atom's unless the density has a maximum there.", "The remaining notes are on the crystal's structure and ground state.", "r²SCAN puts the magnetic metals Cr, Fe and Co too low in energy beside many of their compounds, so one that has been made can seem unstable, most of all where that element is among its competing phases.", "r²SCAN can give a metal moments that are too large, or that the real one lacks, and can choose the wrong order."], "structure": {"cell": {"a": 5.209, "b": 3.724, "c": 7.692}, "sites": [["Fe", "4c", 0.0981, 0.25, 0.2525], ["Fe", "4c", 0.142, 0.25, 0.9147], ["Ga", "4c", 0.1534, 0.25, 0.5884]], "relaxed_in": "r²SCAN", "starting_structure": "a calculated one from the Alexandria database"}, "values": {"mean_charges_e": {"Fe": 0.05, "Ga": -0.1}, "mean_basin_volumes_Å3": {"Fe": 12.0, "Ga": 13.4}}, "ground_state": {"method": "r²SCAN", "program": "our DFT code", "energy_above_hull_meV_per_atom": 26, "magnetic_order": "ferromagnetic"}, "run_times": {"this_property": ["Our DFT code, r²SCAN single point with Bader charges (12 atoms, 600 k-points, spin-polarised): 50 s on 16 vCPUs (AMD EPYC)."]}}